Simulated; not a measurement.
{"material": "A free film of non-polar orthorhombic (Pbcn) Hf0.5Zr0.5O2 with (111) faces, 5 layers of cations thick, with its lattice free, bare", "series": ["A free film of non-polar orthorhombic (Pbcn) Hf0.5Zr0.5O2 with (111) faces, 5 layers of cations thick, bare. What changes is the strain.", "A free film of Hf0.5Zr0.5O2 with faces that come from the fluorite cube's {111}, 5 layers of cations thick, with its lattice free, bare. What changes is the phase and its face.", "A free film of a compound in the phase non-polar orthorhombic (Pbcn) with (111) faces, 5 layers of cations thick, with its lattice free, bare. What changes is the compound."], "method": "Plane-wave PAW DFT in VASP 6.6.1, with static nuclei and a 600 eV cutoff, on a neutral periodic film of Hf10Zr10O40 with 14 Å of vacuum and a dipole correction. It was cut from the crystal's r²SCAN+rVV10 structure (indexed on a cell of 4.949, 5.694 and 5.209 Å at 90.0°, 90.0° and 90.0°), with a face of 7.185 × 7.545 Å at 116.9°. Hf and Zr fill alternate planes, which cross the film. Energies are on a 1×2 k-mesh that is shifted off Γ. Levels are on a 2×2 one with Γ, which can miss a band's edge, and so are HSE06's energies, as differences from r²SCAN+rVV10's. One-shot HSE06 is HSE06's energy and levels on r²SCAN+rVV10's orbitals, without self-consistency. There is no vibrational energy, substrate or electrode. It began as the film that was found at that lattice with the help of the learned potential PET-MAD, whose search is in its own record, and r²SCAN+rVV10 then relaxed its atoms and its face's cell, with steps from PET-MAD. Areas are those before that, and its bonds are compared with the crystal's with that strain undone. That ended out of its phase, so it also freed 1 other form from that lattice. This one ended lowest, and came from the first start. Every atom was free, with no symmetry. The other functionals' values are single points on that structure and on its crystal's. By our own marks, a film keeps its phase if at most a twentieth of its middle layers' bonds break, as few are new, and as vectors they lie within 0.35 Å of the crystal's on average. A bond that moves by over 1.2 Å counts as broken.", "known_errors": ["r²SCAN+rVV10's bare surface energies, as means over Wulff shapes, against 17 measured on oxides, nearly all by calorimetry on powders: 28% off on average (our mark is 25%), and 7 are too large in size; the changes between them are 79% off (mark 50%), and 37 of 49 go the right way. This missed our marks. The measurements disagree too: monoclinic ZrO2 has 3.45 J/m² by its heat of solution (Radha et al., 2009), and 1.93 by that of adsorbing water (Drazin and Castro, 2015).", "r²SCAN+rVV10's shifts of the outer atoms, against 18 from diffraction on TiO2, Al2O3, MgO and ZnO: 64% off on average (our mark is 40%), and 12 are too large in size; 16 of 18 have the right sign. This missed our marks.", "The crystals' ionisation energies in HSE06, one-shot or self-consistent, against 9 from photoemission on oxides and GaN: 7% off on average (our mark is 10%), and 3 are too large in size; the changes between them are 71% off (mark 50%), and 24 of 27 go the right way. This missed our marks.", "A search with twice the effort, from another seed, found a lower form, by over 0.02 J/m², in 0 of 40 bare films that keep their phase. The largest gain was 0.00 J/m², or 0% of their mean surface energy.", "The records give the forms so found, but a film with no such start may have missed as much.", "In PBEsol, Quantum ESPRESSO's energies for each area differ from VASP's by 1.1% on average, in 82 of our bare films.", "On average over the 306 of our bare Hf0.5Zr0.5O2 films that had both, one-shot HSE06 differs from self-consistent HSE06 by 0.2% in the energy for each area, +0.05 eV (+0.6%) in the ionisation energy and +0.13 eV (+2.4%) in the gap."], "doubts": ["Some of these results are doubtful; see the notes after them."], "thickness_at_the_crystal's_density_nm": 1.52, "r²SCAN+rVV10_phase": "Of the 42 bonds that its middle has as cut, it has broken 4, and it has made 0 new. As vectors they lie 0.63 Å from the crystal's. The coordination there is 6.7. So it has left its phase, as it was cut. Of the compound's crystals that we calculated, each turned and strained to fit, the nearest to its middle is tetragonal (P4₂/nmc), with the atoms a root-mean-square 0.23 Å off, and the next is polar orthorhombic (Pca2₁), at 0.45 Å. That is no close fit.", "energies": {"about": "The film's energy over that of its crystal, for the area of its two faces, so it's their mean.", "excess_energy_J_per_m2": {"r²SCAN+rVV10": 0.932, "r²SCAN": 0.851, "PBEsol": 0.614, "LDA": 0.592, "one-shot HSE06": 0.831, "spread_as_percent_of_the_main_value": 36}, "the_compound's_usual_phase": "monoclinic (P2₁/c)", "the_film's_energy_over_that_phase's_crystal_meV_per_cation": {"r²SCAN+rVV10": 413.1, "r²SCAN": 364.2, "PBEsol": 331.4, "LDA": 373.1, "one-shot HSE06": 333.1}, "its_own_crystal's_part_of_that_meV_per_cation": {"r²SCAN+rVV10": 131.9, "r²SCAN": 107.4, "PBEsol": 146.2, "LDA": 194.4, "one-shot HSE06": 82.2}}, "r²SCAN+rVV10_stress": {"principal_strains_percent": [-5.45, -15.06], "energy_gained_by_freeing_the_lattice_meV_per_cation": 205.8}, "levels_eV": {"the_top's_vacuum_over_the_bottom's": {"r²SCAN+rVV10": 0.01, "r²SCAN": 0.01, "PBEsol": 0.01, "LDA": 0.01}, "about_the_edges": "Against the vacuum beside each face. The film's own edges are its last filled and first empty levels, wherever in the film they lie.", "the_film's_own_edges": {"r²SCAN+rVV10": {"top": {"ionisation_energy": 7.17, "electron_affinity": 2.59}, "bottom": {"ionisation_energy": 7.16, "electron_affinity": 2.59}, "gap": 4.57}, "one-shot HSE06": {"top": {"ionisation_energy": 7.91, "electron_affinity": 2.13}, "bottom": {"ionisation_energy": 7.9, "electron_affinity": 2.12}, "gap": 5.78}}}, "r²SCAN+rVV10_structure": {"about": "Coordinations are Hoppe's effective ones, with their weighted bond lengths. An anion's charge is Bader's, with its hydrogens'. A face's anions are those down to 1.2 Å under its outer layer of cations.", "space_group_within_0.05_A": "P-1", "its_cut_leaves_two_like_faces": true, "the_crystal": {"coordination": 5.8, "bond_A": 2.089, "bader_charge_e": 2.68, "anions": ["8 O on 3 cations at 2.10 Å, -1.34 e"]}, "layers_of_cations_from_the_top": {"coordination": [6.4, 6.7, 6.7, 6.7, 6.4], "bond_A": [2.137, 2.124, 2.124, 2.125, 2.137], "bader_charge_e": [2.65, 2.65, 2.65, 2.65, 2.65]}, "spacings_between_them_A": [3.497, 3.508, 3.509, 3.496], "their_changes_from_the_crystal's_percent": [15.2, 15.6, 15.6, 15.2], "each_face's_anions_and_any_foreign_ones_inside": {"top": ["6 O on 3 cations at 2.13 Å, -1.32 e", "2 O on 4 cations at 2.17 Å, -1.35 e"], "bottom": ["6 O on 3 cations at 2.13 Å, -1.32 e", "2 O on 4 cations at 2.17 Å, -1.35 e"]}, "cell_A": [[6.779, -0.104, 0.0], [-3.303, 5.78, 0.0], [0.0, 0.0, 30.0]], "fractional_positions": {"O": "0.0089 0.0173 0.7673; 0.5155 0.0212 0.7668; 0.4867 0.4634 0.7575; 0.9813 0.4619 0.7573; 0.3476 0.6880 0.7111; 0.8458 0.6880 0.7104; 0.3073 0.1078 0.6993; 0.8056 0.1073 0.6991; 0.6691 0.3367 0.6525; 0.1745 0.3396 0.6521; 0.1272 0.7449 0.6366; 0.6226 0.7439 0.6361; 0.0002 0.9911 0.5973; 0.4959 0.9903 0.5966; 0.4458 0.3894 0.5824; 0.9501 0.3915 0.5821; 0.3154 0.6286 0.5351; 0.8197 0.6306 0.5350; 0.7694 0.0296 0.5198; 0.2651 0.0282 0.5191; 0.6436 0.2780 0.4809; 0.1394 0.2767 0.4802; 0.0890 0.6757 0.4650; 0.5934 0.6776 0.4649; 0.9588 0.9148 0.4179; 0.4631 0.9168 0.4176; 0.4130 0.3160 0.4034; 0.9088 0.3152 0.4026; 0.2864 0.5624 0.3639; 0.7817 0.5614 0.3633; 0.7346 0.9666 0.3479; 0.2398 0.9696 0.3474; 0.1036 0.1991 0.3009; 0.6019 0.1985 0.3007; 0.0637 0.6184 0.2896; 0.5616 0.6184 0.2889; 0.9280 0.8445 0.2427; 0.4227 0.8430 0.2424; 0.3939 0.2852 0.2332; 0.9003 0.2891 0.2326", "Zr": "0.1645 0.8254 0.7438; 0.1690 0.3320 0.7239; 0.8066 0.1090 0.6283; 0.8162 0.6259 0.6055; 0.4490 0.3937 0.5122; 0.4596 0.9125 0.4879; 0.0927 0.6804 0.3945; 0.1024 0.1973 0.3716; 0.7404 0.9744 0.2761; 0.7450 0.4811 0.2563", "Hf": "0.6664 0.8258 0.7425; 0.6671 0.3298 0.7238; 0.3088 0.1109 0.6290; 0.3139 0.6239 0.6050; 0.9515 0.3961 0.5123; 0.9572 0.9101 0.4876; 0.5949 0.6824 0.3950; 0.6001 0.1954 0.3710; 0.2423 0.9767 0.2761; 0.2430 0.4806 0.2574"}}, "notes_on_the_results": {"doubts": ["This film has left the phase that it was cut from, so its values are those of what it became, and its energy for each area isn't that phase's surface energy. "]}, "run_times": ["a crystal's r²SCAN+rVV10 relaxation in VASP, with steps from PET-MAD, 5 runs (12 to 24 atoms): 246 to 776 s each on 16 vCPUs (AMD EPYC, Intel Xeon).", "a search of the faces with the learned potential PET-MAD, 2 runs (60 atoms): 283 to 562 s each on 16 vCPUs (AMD EPYC, Intel Xeon).", "a film's r²SCAN+rVV10 relaxation in VASP, with steps from PET-MAD, 18 runs (60 atoms): 413 to 2,351 s each on 16 vCPUs (AMD EPYC, Intel Xeon).", "relaxations with the learned potential PET-MAD, 2 runs (60 atoms): 85 to 135 s each on 8 vCPUs (AMD EPYC).", "a film's single points in VASP, in r²SCAN+rVV10, r²SCAN, PBEsol and the LDA, with Bader's charges by critic2 (60 atoms): 1,301 s on 16 vCPUs (AMD EPYC).", "a film's one-shot HSE06 single point in VASP, after one in r²SCAN+rVV10 (60 atoms): 1,518 s on 16 vCPUs (Intel Xeon).", "a crystal's single points in VASP, in r²SCAN+rVV10, r²SCAN, PBEsol and the LDA, with Bader's charges by critic2 (12 atoms): 237 s on 8 vCPUs (AMD EPYC).", "a crystal's one-shot HSE06 single point in VASP, after one in r²SCAN+rVV10, 3 runs (12 atoms): 189 to 350 s each on 8 vCPUs (AMD EPYC).", "a crystal's single points in VASP, in r²SCAN+rVV10, r²SCAN, PBEsol and the LDA, with Bader's charges by critic2, 2 runs (12 atoms): 199 to 322 s each on 16 vCPUs (AMD EPYC, Intel Xeon)."]}